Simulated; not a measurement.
{"formula": "In15GaSn4", "space_group": "P4/mmm", "property": "plasma frequency and Fermi velocity", "method": {"name": "r²SCAN", "program": "The DFT code and BoltzTraP2 26.3.1", "known_error": "In our tests on 28 metals, its plasma frequencies missed the measured ones by 13% in the median and were mostly too high, most of all in the magnets Fe and FeSn, at 1.7 and 2.6 times the measured."}, "notes": ["BoltzTraP2 interpolated the bands from 14400 irreducible k-points. The sums over the Fermi surface are at 300 K, without spin–orbit coupling. The plasma frequency is Drude's, unscreened. All electrons are taken to have one mean free path λ, which isn't calculated. Correlations that make electrons heavier are left out.", "The remaining notes are on the crystal's structure and ground state.", "r²SCAN puts grey tin, the reference for Sn, about 0.1 eV per atom too far below white tin, the metal (against the real difference in Mehl et al., arXiv:2010.07168). So a metal's formation energy can be about 0.1 eV too high for each Sn atom, as our fit to measured intermetallics also finds, with a wide scatter. That changes its energy above the hull only where elemental Sn is a competing phase."], "structure": {"cell": {"a": 4.845, "c": 22.238}, "sites": [["In", "1a", 0, 0, 0], ["In", "2e", 0, 0.5, 0.5], ["In", "2g", 0, 0, 0.1969], ["In", "2g", 0, 0, 0.3988], ["In", "4i", 0, 0.5, 0.0939], ["In", "4i", 0, 0.5, 0.297], ["Ga", "1c", 0.5, 0.5, 0], ["Sn", "2h", 0.5, 0.5, 0.1936], ["Sn", "2h", 0.5, 0.5, 0.3981]], "relaxed_in": "r²SCAN", "starting_structure": "a calculated one from the Alexandria database"}, "values": {"plasma_frequency_eV": 8.41, "rms_fermi_velocity_1e5_m_per_s": 12.5, "resistivity_times_mean_free_path_1e-16_ohm_m2": 9.3, "lowest_plasma_frequency_eV": 8.14, "highest_plasma_frequency_eV": 8.54, "resistivity_times_mean_free_path_along_best_axis_1e-16_ohm_m2": 8.87, "resistivity_times_mean_free_path_along_worst_axis_1e-16_ohm_m2": 10.3}, "ground_state": {"method": "r²SCAN", "program": "dft", "energy_above_hull_meV_per_atom": 74, "magnetic_order": "none"}, "notes_on_the_results": {"notes": ["The plasma frequency is 8.54 eV in the ab plane and 8.14 along c, with a root mean square of 8.41. On their own k-mesh, these sums have 0.45 states per eV and atom at the Fermi level.", "The resistivity times λ is 8.87 × 10⁻¹⁶ Ω m² in the ab plane and 10.3 along c, with a harmonic mean of 9.30."]}, "run_times": {"this_property": ["r²SCAN single point with band energies, 31 runs (20 atoms, 98 k-points): from 10 s (bands at 30 k-points) to 7.5 min (bands at 1,200 k-points) on 16 vCPUs, summing to 83 min.", "BoltzTraP2, band interpolation and Boltzmann transport, 6 runs (20 atoms): from 6 s (11 bands, 30 irreducible k-points) to 43 s (12 bands, 1,995 irreducible k-points) on 4 vCPUs (AMD EPYC), summing to 1.9 min.", "BoltzTraP2, band interpolation and Boltzmann transport, 2 runs (20 atoms, 12 bands): 2.7 min (5,278 irreducible k-points) and 46 min (14,400 irreducible k-points) on 32 vCPUs (AMD EPYC).", "Together these used 48 vCPU-hours."]}}